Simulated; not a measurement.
{"step": "As–H → bare As + H on a nearby anion", "site": "a dangling bond on As, backed by one As, one Ga and one In", "place": "1.4 Å into the In₀.₅Ga₀.₅As from interface 2, the lower As-terminated (001) face of In₀.₅Ga₀.₅As under Al₂O₃", "stack": "Al₂O₃ on As-terminated In₀.₅Ga₀.₅As(001)", "series": ["the step X–H → bare X + H on a nearby anion (X is the site's own atom), at the dangling bonds in a stack of Al₂O₃ on As-terminated In₀.₅Ga₀.₅As(001)"], "model": "The clean cell has 247 atoms and is 11.8 × 11.7 Å in the plane. It repeats 20 Å of In₀.₅Ga₀.₅As and 12 Å of amorphous Al₂O₃, with no vacuum. The cell is a periodic stack of 20 Å of In₀.₅Ga₀.₅As(001), at its own r²SCAN lattice in the plane, and 12 Å of amorphous Al₂O₃, of about 3.2 g/cm³. The alloy is ordered, with In and Ga in alternate planes that are normal to the interface. The channel's two faces have 13 As–Al and 4 As–H bonds, and 4 As–As between their own atoms. The film has just enough oxygen to close every shell. The learned potentials NEP89 and PET-MAD melted the film and cooled it over about 110 ps, with restraints that kept the faces' chosen bonds, the layers and a small dipole, and kept it from crystallising. It was chosen from several such quenches for a clean gap and a weak field in the channel, in r²SCAN. r²SCAN made and undid 12 defects in it, to let it settle, and relaxed its atoms and its period. A real interface has many local structures, and this is only one model. Its faces' As was allowed to bond to the film's metal but not to O, which sets a large dipole. Seven As atoms there are threefold. In HSE06 the film's bands, and probably its defects' levels with them, lie 1.7 eV lower against the channel than on a cation-terminated (001) face, and the barrier for electrons is 1.1 eV in place of 2.8. Measured barriers are nearer the latter.", "method": "Plane-wave PAW DFT in our DFT code, with waves that fade out about a cutoff of 510 eV and end at 561, the one k-point (¼, ¼, ¼) and 0.01 eV of Gaussian smearing. A model of springs sketched routes for this step, with its possible partners and the sides from which they meet. A learned potential followed those, and proposed 2 routes. The meta-GGA r²SCAN took a single point at each one's top, and relaxed the ends of the lowest 1, with all atoms free in a fixed lattice. It ran a climbing-image nudged elastic band of five inner images on 1 of them. The screened hybrid HSE06 then relaxed that route's ends and band again. The values in the double range-separated hybrid HISS are single points on HSE06's structures. The values in the GGA RPBE are single points on r²SCAN's structures. The periodic images of each stage's fitted dipole are removed by this study's own model of layered dielectrics. Every functional's start, top and end were solved with a search for lower electronic states. This is one step at one site of one model, and another mechanism can be lower. The energies have no vibrations, tunnelling or temperature.", "known_errors": "Against 10 measured activation energies of H₂'s reaction with dangling bonds and of the H's loss, with zero-point terms, HSE06 was 0.35 eV off on average (16% of their size). That missed our marks, but beat predicting no change between like cases. The others' mean misses were: HISS 0.36 eV (17%), r²SCAN 0.39 eV (18%). At the Si and Ge of a channel, its barriers counted from H₂ in the gas were on average 0.33 eV too low (21%), and its energies to free an H atom 0.48 eV too high (18%). Some of the measured barriers count from H₂ dissolved in the oxide, which could move that first error by 0.1 eV (6%) either way. Those are all in Si, SiGe, SiC or SiO₂, and no other material's, passivant's or step's energy was checked. In 162 cases drawn at random, a wider search from another seed found a top over 0.1 eV lower in r²SCAN for 11, by up to 1.05 eV (65% of its barrier). In 124 cases, VASP's r²SCAN barrier on the same structures differed by 0.01 eV on average (0.9%).", "conventions": "The reaction energy is the end's less the start's. Each is this route's own local minimum, with the reactants or the products side by side, and their lowest form can lie well under it. Atoms keep their numbers in the clean stack, but for added ones and the site's own H, which follow those, and z runs across the layers. Each near atom is given in one periodic image, so a bond may cross the cell's edge. An IAO charge is an atom's charge in our DFT code's intrinsic atomic orbitals.", "bonds_in_HSE06": {"broken": ["As8–H248"], "formed": ["O167–H248"]}, "barrier_eV": {"HSE06": 0.63, "HISS": 0.77, "r²SCAN": 0.63, "RPBE": 0.56}, "reverse_barrier_eV": {"HSE06": 0.17, "HISS": 0.2, "r²SCAN": 0.1, "RPBE": 0.1}, "reaction_energy_eV": {"HSE06": 0.47, "HISS": 0.56, "r²SCAN": 0.53, "RPBE": 0.47}, "agreement_of_the_functionals": {"spread_of_the_barrier": "0.21 eV, or 33% of HSE06's barrier", "all_give_the_reaction_energy_one_sign": true}, "paths": {"HSE06": {"distance_along_it_angstrom": [0.0, 0.33, 0.7, 0.99, 1.36, 1.67, 1.98], "uncorrected_energy_eV": [0.0, 0.02, 0.13, 0.34, 0.64, 0.5, 0.48], "lengths_angstrom": {"As8–H248": [1.5, 1.5, 1.51, 1.54, 1.75, 2.02, 2.09], "O167–H248": [2.55, 2.4, 2.07, 1.76, 1.3, 1.04, 1.02]}}, "r²SCAN": {"distance_along_it_angstrom": [0.0, 0.32, 0.7, 1.03, 1.37, 1.63, 1.97], "uncorrected_energy_eV": [0.0, 0.02, 0.13, 0.39, 0.64, 0.55, 0.54], "lengths_angstrom": {"As8–H248": [1.5, 1.5, 1.51, 1.56, 1.76, 2.0, 2.07], "O167–H248": [2.56, 2.4, 2.07, 1.7, 1.28, 1.06, 1.04]}}}, "hydrogen's_vibrations_in_r²SCAN": {"moving_atoms_with_all_others_held": ["H248"], "harmonic_modes_per_cm": {"start": [514, 616, 2220], "top": ["827i", 974, 1246], "end": [821, 1310, 2294]}, "zero_point_energy_to_add_eV": {"barrier": {"H": -0.07, "D": -0.05}, "reverse_barrier": {"H": -0.137, "D": -0.097}, "reaction_energy": {"H": 0.067, "D": 0.047}}}, "rates": {"about": "Estimates as (kT/h) exp(−barrier/kT), with any zero-point term above, and with no entropy or tunnelling. They are for atoms that already lie as at that end, so the supply of a reactant isn't in them. A barrier under 0.15 eV has none, nor has a path with no top between its ends, or an end that is held or that lies over a dip. The isotope ratio is from the harmonic partition functions of the modes above. An error of 0.1 eV is a factor of 18 at 125 °C, and of 6 at 400 °C.", "forward at 125 °C": {"log10_per_second": {"HSE06": 5.8, "HISS": 4.1, "r²SCAN": 5.8, "RPBE": 6.7}, "spread_in_decades": 2.6, "rate_over_that_with_D_for_every_moving_H": 2.2}, "forward at 400 °C": {"log10_per_second": {"HSE06": 9.0, "HISS": 7.9, "r²SCAN": 9.0, "RPBE": 9.5}, "spread_in_decades": 1.6, "rate_over_that_with_D_for_every_moving_H": 1.7}}, "electrons_in_HSE06": {"gap of In₀.₅Ga₀.₅As, eV": 0.52, "start": {"iao_charges": {"H248": 0.01, "As8": 0.1, "O167": -0.93}}, "top": {"iao_charges": {"H248": 0.2, "As8": -0.1, "O167": -0.85}}, "end": {"iao_charges": {"H248": 0.33, "As8": -0.2, "O167": -0.79}}}, "ends_in_HSE06": {"start": [{"atom": "H248", "bonds_angstrom": {"As8": 1.504}}, {"atom": "As8", "bonds_angstrom": {"H248": 1.504, "As7": 2.474, "Ga14": 2.568, "In11": 2.662}, "bond_angles_degrees": [97.5, 102.7, 106.2, 114.2, 116.5, 117.2]}, {"atom": "O167", "bonds_angstrom": {"Al233": 1.712, "Al111": 1.759}, "bond_angles_degrees": [149.9]}], "end": [{"atom": "H248", "bonds_angstrom": {"O167": 1.023}}, {"atom": "As8", "bonds_angstrom": {"Ga14": 2.512, "As7": 2.518, "In11": 2.622}, "bond_angles_degrees": [96.8, 105.9, 110.4]}, {"atom": "O167", "bonds_angstrom": {"H248": 1.023, "Al233": 1.786, "Al111": 1.904}, "bond_angles_degrees": [95.4, 97.8, 155.9]}]}, "near_atoms_in_HSE06_angstrom": {"start": {"H248": [0.61, 0.43, 0.55], "O167": [-0.48, -0.54, -1.55], "As8": [0.2, 0.22, 1.98], "Al233": [-1.19, 1.01, -1.67], "Al111": [-0.44, -2.14, -0.83], "O241": [0.17, 2.11, -1.22], "As7": [-1.28, -1.73, 1.6], "O156": [1.46, -2.25, -1.1], "Al182": [1.75, 1.82, -1.94], "O205": [-2.33, 2.17, -0.92], "O136": [2.27, 0.25, -2.66], "Al173": [1.71, -1.45, -2.68], "O176": [-2.29, -2.42, -1.5], "Al147": [-0.89, 3.55, -0.73], "Ga14": [-0.88, 2.28, 3.08], "In11": [2.29, -0.87, 3.21], "O149": [-1.78, 1.24, -3.33], "O227": [-0.42, -4.09, -1.17], "O160": [-4.17, 0.15, -1.15], "Al152": [-3.67, -1.39, -1.88], "O209": [0.7, -2.02, -3.97], "As23": [-2.15, 0.7, 4.54]}, "top, those over 0.1 Å from the start": {"H248": [0.0, 0.0, 0.0], "O167": [-0.49, -0.4, -1.13], "As8": [0.17, 0.2, 1.73], "Al233": [-1.23, 1.1, -1.61], "As7": [-1.31, -1.81, 1.66], "O176": [-2.21, -2.36, -1.56], "Ga14": [-0.82, 2.15, 3.03], "In11": [2.19, -0.82, 3.11], "O209": [0.61, -1.92, -3.88]}, "end, those over 0.1 Å from the start": {"H248": [-0.01, -0.08, -0.35], "O167": [-0.49, -0.41, -1.19], "As8": [0.29, 0.28, 1.69], "Al233": [-1.27, 1.14, -1.64], "Al111": [-0.43, -2.25, -0.72], "O205": [-2.39, 2.26, -0.92], "O176": [-2.21, -2.37, -1.56], "Al147": [-0.87, 3.64, -0.69], "Ga14": [-0.73, 2.11, 3.07], "In11": [2.18, -0.78, 3.16], "O209": [0.59, -1.92, -3.88]}}, "in_a_second_code_eV": {"about": "r²SCAN single points on the same structures, over the start and uncorrected.", "VASP 6.6.1": {"top": 0.63, "end": 0.53}, "our DFT code": {"top": 0.64, "end": 0.54}}, "run_times": ["r²SCAN relaxation in our DFT code (247 atoms): 162 s on 16 vCPUs (AMD EPYC).", "r²SCAN single point with a search for lower states in our DFT code, 4 runs (247 atoms): 108 to 228 s each on 32 vCPUs (AMD EPYC, Intel Xeon).", "searches for saddles and their ends with a learned potential, and not DFT (247 atoms): 9 s on one shared H100.", "r²SCAN single point in our DFT code, 2 runs (247 atoms): 106 to 139 s each on 16 vCPUs (Intel Xeon).", "r²SCAN relaxation of a reaction's end in our DFT code, 2 runs (247 atoms): 182 to 289 s each on 16 vCPUs (AMD EPYC, Intel Xeon).", "r²SCAN elastic band in our DFT code (247 atoms): 1,202 s on 32 vCPUs (Intel Xeon).", "HSE06 relaxation in our DFT code (247 atoms): 280 s on 32 vCPUs (AMD EPYC).", "HSE06 single point with a search for lower states in our DFT code (247 atoms): 54 s on one H200.", "HSE06 relaxation of a reaction's end in our DFT code, 2 runs (247 atoms): 292 to 390 s each on 32 vCPUs (AMD EPYC, Intel Xeon).", "HSE06 elastic band in our DFT code (247 atoms): 102 s on one H100.", "HSE06 single point with a search for lower states in our DFT code, 2 runs (247 atoms): 54 s each on one H100.", "HSE06 single point with a search for lower states in our DFT code (247 atoms): 797 s on 60 vCPUs (AMD EPYC).", "HISS single point with a search for lower states in our DFT code (247 atoms): 1,300 s on 60 vCPUs (Intel Xeon).", "HISS single point with a search for lower states in our DFT code (247 atoms): 81 s on one H200.", "HISS single point with a search for lower states in our DFT code, 2 runs (247 atoms): 67 to 68 s each on one H100.", "RPBE single point with a search for lower states in our DFT code, 4 runs (247 atoms): 78 to 281 s each on 32 vCPUs (AMD EPYC, Intel Xeon).", "r²SCAN displacements of hydrogen in our DFT code, 3 runs (247 atoms): 349 to 568 s each on 16 vCPUs (AMD EPYC, Intel Xeon)."]}